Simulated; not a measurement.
{"formula": "Sr2GeS4", "space_group": "Ama2", "property": "electric field gradients and quadrupole couplings", "method": {"name": "r²SCAN+rVV10", "program": "dft", "known_error": "In our tests on 74 crystals, 83 quadrupole couplings of various elements lay typically 10% from the measured ones, and within 25% four times in five, though small ones can be far off."}, "notes": ["The gradients are for atoms at rest. Vzz is the tensor's principal value of largest size. A coupling is the size of eQVzz/h, for the isotope's tabulated quadrupole moment Q (Stone, IAEA, INDC(NDS)-0833, 2021). A site's number counts its element's sites in the structure's order.", "The remaining notes are on the crystal's structure and ground state.", "The gap in r²SCAN+rVV10 is typically 20 to 30% too narrow, by our tests."], "structure": {"cell": {"a": 9.811, "b": 10.161, "c": 7.133}, "sites": [["Sr", "4a", 0, 0, 0], ["Sr", "4b", 0.25, 0.188, 0.4507], ["Ge", "4b", 0.25, 0.2759, 0.9655], ["S", "4b", 0.25, 0.0816, 0.8195], ["S", "4b", 0.25, 0.4284, 0.7412], ["S", "8c", 0.0642, 0.2823, 0.1432]], "relaxed_in": "r²SCAN+rVV10", "starting_structure": "a calculated one from the Open Quantum Materials Database"}, "values": {"sites": {"Sr1": {"Vzz_1e21_V_per_m2": -7.04, "asymmetry": 0.12, "isotope": "87Sr", "quadrupole_coupling_size_MHz": 52.0, "highest_NQR_line_MHz": 8.65}, "Sr2": {"Vzz_1e21_V_per_m2": -7.67, "asymmetry": 0.06, "isotope": "87Sr", "quadrupole_coupling_size_MHz": 56.6, "highest_NQR_line_MHz": 9.42}, "Ge": {"Vzz_1e21_V_per_m2": 1.57, "asymmetry": 0.49, "isotope": "73Ge", "quadrupole_coupling_size_MHz": 7.44, "highest_NQR_line_MHz": 1.22}, "S1": {"Vzz_1e21_V_per_m2": 14.8, "asymmetry": 0.06, "Vzz_axis": "towards a neighbouring Ge", "isotope": "33S", "quadrupole_coupling_size_MHz": 24.8, "highest_NQR_line_MHz": 12.4}, "S2": {"Vzz_1e21_V_per_m2": 13.4, "asymmetry": 0.19, "Vzz_axis": "towards a neighbouring Ge", "isotope": "33S", "quadrupole_coupling_size_MHz": 22.5, "highest_NQR_line_MHz": 11.3}, "S3": {"Vzz_1e21_V_per_m2": 14.4, "asymmetry": 0.11, "Vzz_axis": "towards a neighbouring Ge", "isotope": "33S", "quadrupole_coupling_size_MHz": 24.2, "highest_NQR_line_MHz": 12.1}}}, "ground_state": {"method": "r²SCAN+rVV10", "program": "dft", "energy_above_hull_meV_per_atom": 0, "magnetic_order": "none"}, "notes_on_the_results": {"notes": ["By Löwdin's projections, S1's p orbital along the axis of Vzz holds 1.31 electrons, and the two across it 1.69 each on average; S2's p orbital along the axis of Vzz holds 1.31 electrons, and the two across it 1.70 each on average; S3's p orbital along the axis of Vzz holds 1.30 electrons, and the two across it 1.70 each on average. These counts move charge from anions to cations, so they compare only between sites with like neighbours, and to about 0.03 electron. In our tests such counts followed large changes of a gradient, but not always those of about 10%."]}, "run_times": {"this_property": ["r²SCAN+rVV10 single point with electric field gradients (14 atoms, 108 k-points): 21 s on 4 vCPUs (AMD EPYC).", "r²SCAN+rVV10 single point (14 atoms, 108 k-points): 31 s on 4 vCPUs (AMD EPYC).", "Together these used 3.5 vCPU-minutes."]}}